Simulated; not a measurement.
{"reaction": "Hf(NMe2)4(CO) → Hf(NMe2)4 + CO", "what": "Loss of CO from carbonyltetrakis(dimethylamido)hafnium as a neutral molecule, in the gas", "ligands": {"NMe2": "dimethylamido", "CO": "carbonyl"}, "about": "Each species is calculated as one uncharged molecule in vacuum, in its lowest form found, whatever its form in a real solid, liquid or vapour. Molecules are chosen to fill series, and some have never been made.", "series": ["Loss of CO from M(NMe2)4(CO) as a neutral molecule, in the gas", "Loss of L from Hf(NMe2)4L as a neutral molecule, in the gas", "Loss of CO from Hf(CO)Z4 as a neutral molecule, in the gas"], "method": {"program": "The DFT code, in Gaussian basis sets, with all electrons and scalar relativity (X2C).", "structures": "Shapes, conformers and spins were searched with the learned potential OrbMol-v2. The lowest few of each spin were then relaxed in PBE0-D3(BJ), which also gave the harmonic vibrations. That used x2c-TZVPPall on C and H, and the energies' basis on other atoms.", "energies": "Single points on those structures, each with a search for lower electronic states, in x2c-TZVPPall (quadruple zeta from K on) with added diffuse functions, and with no counterpoise correction. Open shells are unrestricted, and so is a singlet where that lowers it. Each species has the spin that is lowest in ωB97M-V, which is the main method. ωB97M(2) is a double hybrid.", "CCSD(T)": "On restricted Hartree–Fock orbitals, in x2c-TZVPPall, plus MP2's change on going to x2c-QZVPPall with added diffuse functions. Hf to Hg instead have cc-pwCVTZ-PP and cc-pwCVQZ-PP, with core potentials. The valence is correlated, with any shells just under it, and the rest is frozen. It isn't extrapolated to a complete basis.", "thermal_terms": "An ideal gas at 1 bar, of rigid rotors with PBE0-D3(BJ)'s unscaled harmonic vibrations. The entropy of modes under about 100 cm⁻¹ is damped by Grimme's formula. Only one conformer counts, so entropies and free energies of floppy molecules are rough. All the methods share these terms, and the spin–orbit shift.", "charges_and_bond_orders": "Intrinsic charges and spin populations come from the DFT code's own form of intrinsic atomic orbitals, and bond orders are Wiberg–Mayer indices in similar orbitals.", "spin_orbit_coupling": "Its shift is that of self-consistent two-component PBE0, in a triple-zeta basis with spin–orbit core potentials on heavy atoms. A light degenerate radical has its first-order lowering instead, and a free F, Cl or Br atom has its hydride's shift plus that lowering (an atom's from the DFT code's built-in PBE atom)."}, "check_against_measurements": "This reaction counts as unchecked, as the check had too few cases like it. On 25 measured binding enthalpies of neutral ligands (mostly CO on transition metals, and amines and ethers on group 13), ωB97M-V is off by a mean of 13 kJ/mol (12%), and misses the marks that were set beforehand.", "check_of_the_search": "Of 139 random reactions that were searched again, with 2.5 times the effort and other random starts, 0 of 263 species and 2 of 32 saddles came out over 4 kJ/mol lower. The largest fall in a barrier was 41 kJ/mol (13%). The reaction enthalpies moved by a mean of 0.1 kJ/mol (0.04%). That leaves out 1 whose repeat hadn't ended.", "products_less_reactants": {"enthalpy_at_298_K_kJ_per_mol": {"ωB97M-V": 9.4, "PBE0-D3(BJ)": 19.0, "r²SCAN-D4": 27.5, "ωB97M(2)": 12.2, "CCSD(T)": 9.8}, "agreement": "The 5 values agree on its sign. They span 18 kJ/mol, or 192% of ωB97M-V's.", "its_parts_kJ_per_mol": {"ωB97M-V electronic energy": 14.1, "spin–orbit shift": -0.2, "PBE0-D3(BJ) zero-point energy": -6.3, "heating to 298 K": 1.8}, "PBE0-D3(BJ)_entropy_at_298_K_J_per_mol_K": 152, "ωB97M-V_Gibbs_energy_at_1_bar_kJ_per_mol": {"298 K": -36, "500 K": -67, "700 K": -98}, "D3(BJ)_dispersion's_part_of_PBE0's_value_kJ_per_mol": 14.5}, "the_broken_bond_in_PBE0-D3(BJ)": {"ligand": "CO", "distances_Å": {"Hf–C": 2.548}, "bond_order": 0.28, "relaxed_force_constant_N_per_m": 30, "ligand's_intrinsic_charge_e": 0.01, "ligand's_Bader_charge_e": -0.09, "electronic_energy_to_part_the_unrelaxed_fragments_kJ_per_mol": 39, "their_relaxation_afterwards_kJ_per_mol": {"the rest": -15, "the ligand": 0}}, "ceilings_on_the_rate": {"method": "A rough ceiling, as no path was searched: the equilibrium constant, times the rate at which the two products would rejoin if every collision of hard spheres 5 Å across did so, and at most kT/h. A barrier to rejoining, a change of spin or the need to line up makes the real rate lower, perhaps by powers of ten. It's the forward rate alone, in the high-pressure limit, so a small molecule at a reactor's pressure can be far slower, and a surface far faster. The rates aren't checked against measurements, and an error of 10 kJ/mol changes one 8-fold at 300 °C. The methods share their entropies, whose error can be tenfold too, and isn't in the spread.", "200 °C": "In every method it's at the cap that kT/h sets, 10^13.0 per s, so the energies don't limit it.", "300 °C": "In every method it's at the cap that kT/h sets, 10^13.1 per s, so the energies don't limit it.", "400 °C": "In every method it's at the cap that kT/h sets, 10^13.1 per s, so the energies don't limit it."}, "species": [{"species": "Hf(NMe2)4(CO)", "name": "carbonyltetrakis(dimethylamido)hafnium", "formula": "C9H24HfN4O", "spin": "singlet", "starts_relaxed": {"by the learned potential": 48, "by DFT, until clearly higher": 4}, "in_PBE0-D3(BJ)": {"bonds_to_the_centre": [{"ligand": "NMe2", "count": 2, "distances_Å": {"Hf–N": 2.045}, "bond_order": 0.89, "relaxed_force_constant_N_per_m": 282, "ligand's_intrinsic_charge_e": -0.36}, {"ligand": "NMe2", "count": 2, "distances_Å": {"Hf–N": 2.059}, "bond_order": 0.88, "relaxed_force_constant_N_per_m": 257, "ligand's_intrinsic_charge_e": -0.28}, {"ligand": "CO", "count": 1, "distances_Å": {"Hf–C": 2.548}, "bond_order": 0.28, "relaxed_force_constant_N_per_m": 30, "ligand's_intrinsic_charge_e": 0.01}], "angles_degrees": {"C–Hf–N": [68, 82, 84, 167], "N–Hf–N": [99, 103, 114, 120]}, "centre's_charge_e": {"intrinsic": 1.3, "Bader": 2.46}, "dipole_moment_D": 0.49, "highest_filled_level_eV": -5.57, "orbital_gap_eV": 4.57, "zero_point_energy_kJ_per_mol": 871.3, "entropy_at_298_K_J_per_mol_K": 677, "strongest_harmonic_infrared_bands_[cm⁻¹,km/mol]": [[990, 526], [2174, 275], [2955, 295], [2961, 708], [2993, 222]], "atoms_Å": "Hf 0.000 0.000 0.000; C 1.677 -2.420 -0.529; N 0.406 -1.817 -0.845; C -0.374 -2.642 -1.726; H 2.261 -1.779 0.141; H 2.288 -2.590 -1.428; H 1.560 -3.392 -0.026; H -0.588 -3.628 -1.284; H -1.328 -2.162 -1.950; H 0.143 -2.829 -2.680; C 0.322 0.432 3.105; N -0.074 -0.414 2.010; C -0.531 -1.698 2.487; H 0.685 1.399 2.750; H -0.511 0.627 3.797; H 1.131 -0.022 3.697; H -0.796 -2.351 1.652; H -1.415 -1.601 3.134; H 0.243 -2.213 3.075; C -2.034 1.040 -2.091; N -1.846 0.345 -0.844; C -3.099 0.023 -0.213; H -1.073 1.268 -2.560; H -2.573 1.991 -1.955; H -2.618 0.438 -2.802; H -3.691 0.925 0.009; H -2.936 -0.507 0.729; H -3.720 -0.618 -0.855; C 2.168 2.283 -0.079; N 1.496 1.197 -0.742; C 2.030 0.985 -2.066; H 1.781 2.433 0.932; H 2.051 3.234 -0.622; H 3.249 2.097 0.012; H 3.111 0.780 -2.041; H 1.885 1.866 -2.710; H 1.547 0.133 -2.550; C -0.971 2.242 0.720; O -1.719 3.088 0.739"}}, {"species": "Hf(NMe2)4", "name": "tetrakis(dimethylamido)hafnium (TDMAH)", "formula": "C8H24HfN4", "spin": "singlet", "starts_relaxed": {"by the learned potential": 32, "by DFT, until clearly higher": 2}, "in_PBE0-D3(BJ)": {"bonds_to_the_centre": [{"ligand": "NMe2", "count": 4, "distances_Å": {"Hf–N": 2.037}, "bond_order": 0.95, "relaxed_force_constant_N_per_m": 295, "ligand's_intrinsic_charge_e": -0.35}], "angles_degrees": {"N–Hf–N": [109, 110]}, "centre's_charge_e": {"intrinsic": 1.38, "Bader": 2.45}, "dipole_moment_D": 0.01, "highest_filled_level_eV": -5.77, "orbital_gap_eV": 5.47, "zero_point_energy_kJ_per_mol": 851.6, "entropy_at_298_K_J_per_mol_K": 632, "strongest_harmonic_infrared_bands_[cm⁻¹,km/mol]": [[989, 544], [1214, 177], [1290, 211], [2962, 997], [2994, 418]], "atoms_Å": "Hf 0.000 0.000 0.000; C -2.978 0.730 -0.700; N -1.653 0.371 -1.131; C -1.562 0.243 -2.564; H -3.298 1.694 -1.122; H -3.725 -0.018 -1.006; H -3.022 0.812 0.388; H -2.258 -0.514 -2.956; H -0.553 -0.059 -2.868; H -1.789 1.190 -3.077; C 2.290 -1.946 -0.928; N 0.897 -1.706 -0.658; C 0.079 -2.859 -0.944; H 2.461 -2.215 -1.982; H 2.885 -1.056 -0.715; H 2.688 -2.770 -0.318; H -0.980 -2.644 -0.759; H 0.353 -3.722 -0.319; H 0.166 -3.176 -1.994; C 2.376 1.677 0.791; N 1.301 1.558 -0.163; C 1.300 2.635 -1.117; H 2.343 0.863 1.524; H 2.324 2.622 1.354; H 3.363 1.642 0.306; H 0.472 2.526 -1.822; H 1.192 3.615 -0.628; H 2.233 2.668 -1.699; C -0.897 0.944 2.714; N -0.543 -0.226 1.950; C -0.604 -1.430 2.736; H -0.818 1.850 2.104; H -1.929 0.893 3.092; H -0.238 1.082 3.585; H -0.325 -2.298 2.136; H 0.078 -1.389 3.599; H -1.614 -1.607 3.134"}}, {"species": "CO", "name": "carbon monoxide", "formula": "CO", "smiles": "[C-]#[O+]", "spin": "singlet"}], "run_times": ["search over shapes, conformers and spins, with the learned potential OrbMol-v2, 3 runs (2 to 39 atoms): 11 to 921 s each on 4 vCPUs (AMD EPYC, Intel Xeon).", "PBE0-D3(BJ) relaxations and vibrations, in the DFT code, 2 runs (37 to 39 atoms): 608 to 1,638 s each on 16 vCPUs (AMD EPYC).", "single points in four functionals, with PBE0's charges and bond orders, in the DFT code, 2 runs (37 to 39 atoms): 178 to 357 s each on 16 vCPUs (AMD EPYC).", "PBE0-D3(BJ) relaxations and vibrations, in the DFT code (2 atoms): 6 s on 4 vCPUs (AMD EPYC).", "single points in four functionals, with PBE0's charges and bond orders, in the DFT code (2 atoms): 9 s on 4 vCPUs (AMD EPYC).", "PBE0 single points without and with spin–orbit coupling, in the DFT code, 2 runs (37 to 39 atoms): 15 to 42 s each on 16 vCPUs (AMD EPYC).", "CCSD(T) in a triple-zeta basis, and MP2 in a quadruple-zeta one, in the DFT code (39 atoms): 133 s on one H200.", "CCSD(T) in a triple-zeta basis, and MP2 in a quadruple-zeta one, in the DFT code (37 atoms): 112 s on one H100.", "PBE0 single points without and with spin–orbit coupling, in the DFT code (2 atoms): 3 s on 4 vCPUs (AMD EPYC).", "CCSD(T) in a triple-zeta basis, and MP2 in a quadruple-zeta one, in the DFT code (2 atoms): 3 s on 4 vCPUs (AMD EPYC).", "PBE0-D3(BJ) single points of the two unrelaxed fragments, in the DFT code (37 atoms): 40 s on 16 vCPUs (AMD EPYC)."]}